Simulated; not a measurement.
{"formula": "Mn3Fe4V6O24", "space_group": "P-1", "property": "effective masses", "method": {"name": "r²SCAN+U without spin–orbit coupling or phonons, as the bare bands' conductivity masses, averaged over each edge's carriers at 300 K", "program": "The DFT code and BoltzTraP2 26.3.1"}, "notes": ["A carrier's mass is the harmonic mean over directions.", "The distance to the next band is the least at one k-point, among the states within 0.1 eV of the edge.", "The moments are held in their order, which a real crystal may have lost at 300 K. Another order, even of nearly the same energy, can halve or double a heavy mass.", "Values are capped at 50 mₑ. A heavier mass is only rough, and the interpolation's noise can make it far too light.", "These masses can depend strongly on the U, and with the same U two codes differed by a quarter in one of our tests. Real carriers in such a crystal may hop as small polarons, which are left out.", "The remaining notes are on the crystal's structure and ground state.", "In our tests on oxides, the gap in r²SCAN with a U missed measured ones by 0.5 eV on average, and was about as often too wide as too narrow.", "r²SCAN+U can choose the wrong magnetic order, or give one to a crystal that really has none."], "caution": "Some of these results are doubtful; see the notes after them.", "values": {"electron_mass_mₑ": 12, "electron_masses_by_direction_mₑ": {"at 10° from [111]": 6.3, "at 14° from b": 12, "at 22° from a": "over 50"}, "electron_density_of_states_mass_mₑ": 6.8, "effective_density_of_conduction_states_at_300_K_per_cm3": 4.4e+20, "distance_to_the_next_conduction_band_of_its_spin_eV": 0.03, "hole_mass_mₑ": 19, "hole_masses_by_direction_mₑ": {"at 12° from [101]": 8.8, "at 12° from the normal to the ac plane": 23, "at 22° from [10−1]": "over 50"}, "hole_density_of_states_mass_mₑ": 8.5, "effective_density_of_valence_states_at_300_K_per_cm3": 6.2e+20, "distance_to_the_next_valence_band_of_its_spin_eV": 0.02}, "structure": {"cell": {"a": 6.695, "b": 8.166, "c": 9.799, "alpha": 105.54, "beta": 106.14, "gamma": 102.47}, "sites": [["Mn", "1a", 0, 0, 0], ["Mn", "2i", 0.2856, 0.8049, 0.2942], ["Fe", "2i", 0.0461, 0.7102, 0.519], ["Fe", "2i", 0.3793, 0.455, 0.1083], ["V", "2i", 0.1026, 0.592, 0.8332], ["V", "2i", 0.2206, 0.1558, 0.7708], ["V", "2i", 0.3966, 0.2337, 0.3694], ["O", "2i", 0.0119, 0.2116, 0.6606], ["O", "2i", 0.0699, 0.5509, 0.6428], ["O", "2i", 0.1303, 0.5319, 0.1523], ["O", "2i", 0.13, 0.8023, 0.9161], ["O", "2i", 0.1824, 0.9395, 0.6906], ["O", "2i", 0.2168, 0.2038, 0.9558], ["O", "2i", 0.2366, 0.2873, 0.4684], ["O", "2i", 0.2559, 0.0246, 0.2342], ["O", "2i", 0.3317, 0.5356, 0.9226], ["O", "2i", 0.3561, 0.7624, 0.5043], ["O", "2i", 0.441, 0.3761, 0.2754], ["O", "2i", 0.4687, 0.2703, 0.7716]], "relaxed_in": "r²SCAN+U (U = 1.7 eV on Mn, 2.5 eV on Fe and 1 eV on V)", "starting_structure": "a calculated one from the Materials Project"}, "ground_state": {"method": "r²SCAN+U", "program": "dft", "energy_above_hull_meV_per_atom": 0, "magnetic_order": "antiferromagnetic"}, "notes_on_the_results": {"notes": ["Electrons: 6.34 mₑ at 10° from [111], 11.7 at 14° from b and 140 at 22° from a, with a harmonic mean of 12.0. Their density-of-states mass, with all bands and valleys, is 6.79 mₑ. At the edge's own wavevector, the next band of its spin lies 0.14 eV higher. Among the states within 0.1 eV of the edge, that vertical distance falls to about 0.03 eV.", "Holes: 8.82 mₑ at 12° from [101], 22.6 at 12° from the normal to the ac plane and 1100 at 22° from [10−1], with a harmonic mean of 18.9. Their density-of-states mass, with all bands and valleys, is 8.52 mₑ. At the edge's own wavevector, the next band of its spin lies 0.15 eV lower. Among the states within 0.1 eV of the edge, that vertical distance falls to about 0.02 eV.", "The magnetic cell is twice as large as the crystal's primitive cell. That folds the bands, so the next band can be the same one, brought from another wavevector."], "on_the_method": {"known_error": "We have no test on magnets or on bands as narrow as its electrons' and holes', whose masses depend strongly on the functional and the U, and whose real carriers often hop as small polarons."}}, "run_times": {"this_property": ["r²SCAN+U single point with band energies, 6 runs (74 atoms, 48 k-points, spin-polarised): from 2.3 min (bands at 31 k-points) to 6.9 min (bands at 160 k-points) on 16 vCPUs (AMD EPYC), summing to 34 min.", "BoltzTraP2, band interpolation and Boltzmann transport (74 atoms, 34 bands, 157 irreducible k-points): 9 s on 4 vCPUs (AMD EPYC).", "Together these used 9.0 vCPU-hours."]}}